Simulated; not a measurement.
{"formula": "Cu5Au2Zn5", "space_group": "C2/m", "property": "Bader charges", "method": {"name": "r²SCAN, with Bader's analysis of the density", "program": "our DFT code", "known_error": "In our tests on over 100 crystals, our DFT code's and VASP's mean charges of an element differed by 0.01 e in the median, and by about 0.3 e at most, in perchlorates, where our DFT code's match a calculation with all the electrons."}, "notes": ["Sites are numbered by element in the order of the structure's list, and are given only where an element's atoms differ by 0.05 e or more.", "A Bader charge is not an oxidation state: in a salt it's usually smaller, and in an alloy it also counts how the atoms share the space.", "Our own script averages the atoms' charges, and gives any maximum of the density on a bond between two like atoms of a non-metal or metalloid to those atoms.", "Electrons between the atoms, as in an electride, count as an atom's unless the density has a maximum there.", "The values leave out spin–orbit coupling."], "caution": "The crystal's structure or ground state is in some doubt; see the notes after the results.", "values": {"mean_charges_e": {"Cu": -0.02, "Au": -0.79, "Zn": 0.33}, "charges_of_unlike_sites_e": {"Zn1": 0.42, "Zn2": 0.33, "Zn3": 0.29}, "mean_basin_volumes_Å3": {"Cu": 12.4, "Au": 19.6, "Zn": 12.0}}, "structure": {"cell": {"a": 11.691, "b": 3.582, "c": 8.62, "beta": 117.05}, "sites": [["Cu", "2a", 0, 0, 0], ["Cu", "4i", 0.1703, 0, 0.5021], ["Cu", "4i", 0.244, 0, 0.2566], ["Au", "4i", 0.0851, 0, 0.7551], ["Zn", "2d", 0, 0.5, 0.5], ["Zn", "4i", 0.3347, 0, 0.9869], ["Zn", "4i", 0.4066, 0, 0.74]], "relaxed_in": "r²SCAN", "starting_structure": "a calculated one from the Alexandria database"}, "ground_state": {"method": "r²SCAN", "program": "our DFT code", "energy_above_hull_meV_per_atom": 12, "magnetic_order": "none"}, "notes_on_the_results": {"notes": ["The remaining notes are on the crystal's structure and ground state.", "The crystal's relaxation moved far from the starting structure."]}, "run_times": {"this_property": ["Our DFT code, r²SCAN single point with Bader charges (12 atoms, 600 k-points): 26 s on 16 vCPUs (AMD EPYC)."]}}